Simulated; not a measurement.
{"formula": "Bi2S3", "space_group": "Pnma", "property": "barrier to an ion's migration", "of": {"ion": "Bi", "charge": 3, "mechanism": "vacancy", "path": "the easiest"}, "method": {"name": "HSE06 in a supercell, on paths from nudged elastic bands in the learned potential PET-MAD", "program": "Our DFT code, with UPET 0.3.1 and ASE 3.30 for the paths", "known_error": "In our tests on 21 barriers of charged defects in insulators, nearly all of them vacancies, HSE06 missed the measured one by 0.16 eV on average and was too low in 17, where r²SCAN missed by 0.13 eV; none of those had a charge of over 2, for which supercells err more."}, "notes": ["The barrier is the least energy, above the lowest form of one isolated vacancy, at which the hops that were found join into an endless path. The energy to make the vacancy, its binding to other defects, and zero-point motion are left out.", "The potential's own values and the size corrections come from structures that the learned potential PET-MAD relaxed and DFT didn't. The potential was trained on r²SCAN, and has no notion of charge.", "Each energy has its own size correction, for the strain between the defect and its periodic copies, which the potential finds in a cell of 240 atoms. By a sum over point charges, the charge's interaction with its copies makes the barrier too high by about 1.3 eV divided by the static permittivity, which wasn't calculated.", "HSE06 samples the supercell's whole zone with one special k-point.", "An element's sites are numbered in the order in which the structure lists them.", "Fixed settings of the search for hops, unless a run says otherwise: BFGS relaxes the defect's forms to 0.015 eV/Å or for 150 steps, whichever comes first. A band starts with 5 to 9 images between its ends, and has springs of 1 eV/Å² and the improved tangent. FIRE moves it to 0.3 eV/Å or for 25 steps, and then, with its top image climbing and looser limits for the others, to 0.04 eV/Å or for 80 steps. A band that passes a resting place is split there. A top image that hasn't settled is then moved on its own, by BFGS. A hop is given up if its ends relax to other places, if over 0.12 eV/Å is left on its top image, or if an atom jumps over 2.2 Å between images. In a larger cell BFGS relaxes each form and saddle to 0.01 eV/Å or for 110 steps, with a saddle kept from moving along its band. Any band still running 120 minutes into the search is stopped, and so is any relaxation at 180 minutes.", "Fixed settings of DFT's correction of a hop: it takes up to 10 quasi-Newton steps, which start from the potential's force constants and move no atom over 0.2 Å. They end once the next is predicted to change the energy by under 0.02 eV, or 0.06 after the last that is allowed, and that change is added. A saddle whose first forces reach 0.15 eV/Å (rms) is also tested by a step off it, if any step is left. HSE06 takes its own such steps after the semilocal functional's, from that one's geometry and force constants wherever it has settled the cell.", "The values leave out spin–orbit coupling.", "The remaining notes are on the crystal's structure and ground state.", "Without spin–orbit coupling, the gap in r²SCAN+rVV10 of a compound of Pb, Bi or Po can be far wider than the real one, as it is in PbTe and Bi₂Te₃.", "With spin–orbit coupling a gap in r²SCAN+rVV10 is usually too narrow, so it needn't be nearer the real one than the gap without."], "caution": "Some of these results are doubtful; see the notes after them.", "structure": {"cell": {"a": 11.361, "b": 3.987, "c": 11.076}, "sites": [["Bi", "4c", 0.0133, 0.25, 0.1743], ["Bi", "4c", 0.3393, 0.25, 0.9672], ["S", "4c", 0.0491, 0.25, 0.6286], ["S", "4c", 0.2141, 0.25, 0.3067], ["S", "4c", 0.3784, 0.25, 0.5572]], "relaxed_in": "r²SCAN+rVV10", "starting_structure": "a measured one from the Crystallography Open Database"}, "values": {"barrier_eV": 1.41, "path_crosses_the_crystal": "along b", "hops_calculated_in_DFT": [{"between": "Bi1 and Bi1", "length_Å": 3.99, "direction": "along b", "saddle_above_the_lowest_form_eV": 1.41}], "neighbours_of_the_moving_ion": {"at_the_limiting_saddle": "3 S at 2.47 to 2.73 Å, 2 more S at 2.94 to 3.27 Å and 2 Bi at 3.56 to 3.80 Å", "nearest_other_atom_there": "S at 3.58 Å", "nearest_S_there_had_they_not_moved": "2.07 to 3.49 Å", "nearest_S_when_it_is_on_its_lattice_site": "6 at 2.68 to 3.04 Å"}, "size_correction_in_the_barrier_eV": 0.03, "by_the_learned_potential_alone": {"barrier_eV": 1.31, "energies_along_the_limiting_hop_without_size_correction_eV": [0.0, 0.25, 1.23, 1.29, 1.24, 1.29, 1.06, 0.2, 0.0], "limiting_hop_bows_by_Å": 0.9}}, "ground_state": {"method": "r²SCAN+rVV10", "program": "our DFT code", "energy_above_hull_meV_per_atom": 0, "magnetic_order": "none"}, "notes_on_the_results": {"notes": ["The supercell has 60 atoms and repeats every 11.1 Å, with the crystal's lattice held. The vacancy is made by removing Bi³⁺, against a uniform background charge, so no polaron goes with it. A real vacancy may take a lower charge than that. The lattice is r²SCAN+rVV10's, and HSE06's own could give another barrier. Nothing is added to HSE06 for the dispersion forces that the ground state's method has. The potential has no notion of charge, so its own energies may be those of another charge.", "As the potential relaxes it, without DFT, the vacancy is lowest at Bi1. It is 0.25 eV higher at Bi2.", "In the potential, and before any correction for the cell's size, the limiting hop has a resting place on the way, 0.05 eV below the saddle.", "For comparison, r²SCAN+rVV10 by our DFT code puts the limiting saddle 1.41 eV above the same form of the vacancy, with the same correction for the cell's size, where HSE06 has 1.41.", "On the vacancy as r²SCAN+rVV10 had relaxed it, HSE06 found forces of 0.18 eV/Å (rms), and took 1 step, which moved atoms by up to 0.07 Å. On the saddle as r²SCAN+rVV10 had relaxed it, HSE06 found forces of 0.18 eV/Å (rms), and took 1 step, which moved atoms by up to 0.08 Å.", "HSE06's barrier was sought only for the easiest path. In the semilocal functional, the easiest path takes 1.41 eV, and joining hops into one network in all three directions takes 1.73 eV, by a calculation that rests partly on structures which only the potential relaxed.", "To the potential this lattice is squeezed, with a mean pressure of 1.1 GPa, which can shift its own values.", "In the supercell the potential has 1.29 eV for the saddle that limits its own easiest path, and on the same structures, with no atom moved, a second potential, PET-OMat, has 1.21 eV.", "The search follows a limited number of forms and hops, and can miss a lower path. Of 12 candidate hops, 8 were followed to a saddle.", "The remaining notes are on the crystal's structure and ground state.", "Only estimates put some other structures of this formula higher, so one may still be lower. They rest partly on a stored DFT result in ABINIT's r²SCAN, shifted by a fit to the scale of our DFT code's r²SCAN+rVV10, and partly on a structure that a learned potential relaxed, and DFT didn't."]}, "run_times": {"this_property": ["Our DFT code, HSE06 single point, 6 runs: from 16 s (20 atoms, 12 k-points) to 74 s (59 atoms, 1 k-point, charged cell) on 16 vCPUs (AMD EPYC), summing to 5.5 min.", "The learned potential PET-MAD, relaxations and nudged elastic bands for a vacancy's hops (59 atoms, at least 8 paths, minima and saddles relaxed again with 239 atoms): 5.3 min on 16 vCPUs (Intel Xeon).", "The learned potential PET-MAD, finite-difference Hessian to precondition DFT's steps, 2 runs (59 atoms): 38 to 40 s each on 4 vCPUs (AMD EPYC).", "Our DFT code, r²SCAN+rVV10 single point, 4 runs (59 atoms, 1 k-point, charged cell): 28 to 30 s each on 4 vCPUs (AMD EPYC), summing to 1.9 min.", "Together these used 3.1 vCPU-hours."]}}